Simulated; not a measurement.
{"formula": "BaZn2", "space_group": "C2/c", "property": "phonon-limited electrical resistivity", "method": {"name": "Harmonic phonons and their coupling to the electrons by linear response in r²SCAN, without spin–orbit coupling, and then the Boltzmann equation, whose result our own script scales to the converged plasma energy", "program": "dft", "known_error": "In our tests it gave 0.35 to 1.6 times the measured resistivities of 37 compounds, and typically 0.85 times."}, "notes": ["The mesh of phonons stands for a supercell 12 Å wide. The electrons' smearing of 0.4 eV, with which the phonons were calculated, can hide a weak charge-density wave. For the sums over the Fermi surface, the phonons and their coupling were interpolated onto a much denser mesh.", "The resistivity that is given without an axis is the inverse of the conductivity's mean over directions, the mean free path is a mean too, and the plasma energy a root mean square.", "The wire is a square one along the best of three directions at right angles, whose walls scatter every electron diffusely. Wires in other directions may differ: in our two tests on cubic metals, they gave up to 7% more in NiAl, and about twice as much in ReO₃.", "In our tests on 20 superconductors, λ in r²SCAN was typically 1.5 times the value inferred from experiment."], "caution": "Some of these results are doubtful; see the notes after them.", "values": {"resistivity_300K_microohm_cm": 77, "principal_resistivity_300K_microohm_cm": [65, 81, 89], "directions_of_principal_resistivity": ["at 1° to c", "at 30° to a", "along b"], "resistivity_rise_300K_percent_per_K": 0.34, "resistivity_77K_microohm_cm": 17, "resistivity_of_8nm_wire_along_best_of_three_axes_300K_microohm_cm": 95, "current_weighted_mean_free_path_300K_nm": 3.2, "drude_lifetime_300K_fs": 5.0, "electronic_thermal_conductivity_by_wiedemann_franz_300K_W_per_m_K": 9.5, "plasma_energy_eV": 3.5, "principal_plasma_energy_eV": [3.3, 3.4, 3.9], "directions_of_principal_plasma_energy": ["along b", "at 31° to a", "at 1° to c"], "root_mean_square_fermi_speed_1e6_m_per_s": 0.5, "states_of_both_spins_at_fermi_level_per_eV_per_atom": 0.5, "electron_phonon_coupling_lambda": 0.74, "transport_electron_phonon_coupling": 0.8, "phonon_energy_below_which_half_of_the_transport_coupling_lies_meV": 6.3, "phonon_energy_below_which_half_of_the_resistivity_at_77K_lies_meV": 5.8}, "structure": {"cell": {"a": 9.519, "b": 7.549, "c": 5.049, "beta": 121.59}, "sites": [["Ba", "4e", 0, 0.1859, 0.25], ["Zn", "8f", 0.1665, 0.4046, 0.9159]], "relaxed_in": "r²SCAN", "starting_structure": "a calculated one from the Materials Project"}, "ground_state": {"method": "r²SCAN", "program": "dft", "energy_above_hull_meV_per_atom": 25, "magnetic_order": "none"}, "notes_on_the_results": {"notes": ["The density of states is averaged over much less than 0.1 eV, and a mean over that range differs from it.", "In μΩ cm, the resistivity is 1207 times the transport coupling, λ_tr, over the square of the plasma energy in eV, times 0.99 for how fully 300 K excites the phonons, and times 1.02 for the rest: the current favours the states that scatter least, and the bands change within kT of the Fermi level. The rise with temperature and the value at 77 K are by Ziman's formula, which at 77 K lay 10 to 80% above the full Boltzmann equation in our tests.", "The mean free path isn't scaled to the converged plasma energy, and its convergence with the mesh for the Fermi surface wasn't checked. With an eighth of the points on the mesh for the Fermi surface, the resistivity comes out within 1%, and the wire's differs by under 1%. The full mesh's density of states is within 3% of the converged one. The phonons' own mesh wasn't refined. At q = (0, 0, 0.5), q = (0.5, 0.5, −0.5) and q = (1, 0, −0.5) in the reciprocal axes of the cell that is given, where a distortion would double the primitive cell, the phonons are merely interpolated, so an instability there could be missed.", "The remaining notes are on the crystal's structure and ground state.", "The crystal's structure is within 0.1 Å of space group Imma."]}, "run_times": {"this_property": ["r²SCAN single point (6 atoms, 75 k-points): 5 s on 4 vCPUs (AMD EPYC).", "r²SCAN relaxation, 2 runs (6 atoms, 5 steps): 12 s (256 k-points) and 14 s (594 k-points) on 16 vCPUs (AMD EPYC).", "r²SCAN DFPT electron–phonon coupling with its ground state, Boltzmann resistivity and Eliashberg equations (6 atoms, 324 k-points, 12-point q-mesh, 6,144-point fine k- and q-mesh): 11 min on 60 vCPUs (AMD EPYC).", "Together these used 11 vCPU-hours."]}}